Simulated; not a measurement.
{"formula": "Au8Zn2Al3", "space_group": "Cmmm", "property": "orbital make-up of the electronic states", "method": {"name": "r²SCAN, with Löwdin's projections of the states", "program": "our DFT code", "known_error": "In our tests on 61 crystals, our DFT code and VASP agreed within 0.05 eV on a centre and 1 point on a share nine times in ten, but another choice of orbitals often changes a share by 10 to 60% of itself, and typically moves a centre by 0.1 eV, or by 0.3 for an early metal's d and 0.7 for a metal's p."}, "notes": ["Our DFT code projects the states on free atoms' orbitals, made orthogonal by Löwdin's method, and our own script averages over energy, so counts and shares are approximate.", "A shell's centre is the mean energy of the middle 80% of its filled states, over all its element's atoms, and its marks are the means around their 10% and 90% points. Its count includes its share of the bonds, so a formally empty shell has one too.", "In our tests against measurement (in arXiv:1505.05245 and arXiv:2007.11150), r²SCAN put the d states of Zn and Cd 1.6 to 3.2 eV too high.", "Energies are from the Fermi level, and states are counted down to −12 eV, or −17 for Zn 3d and Al 3p. A shell may have gaps between its marks, so its centre is a mean and needn't be a level. Weight in a distant band can pull a mark far out, and the centre too.", "Densities of states are of both spins, and are converged to about 5%, except beside narrow peaks and in dips. Those at the Fermi level are averaged over about 0.1 eV, so beside a steep edge they take in its tail.", "These states are calculated without spin–orbit coupling, which would split Au 5d."], "caution": "Some of these results are doubtful; see the notes after them.", "structure": {"cell": {"a": 7.872, "b": 13.048, "c": 4.442}, "sites": [["Au", "4i", 0, 0.1574, 0], ["Au", "4i", 0, 0.3837, 0], ["Au", "8q", 0.2216, 0.1133, 0.5], ["Zn", "4j", 0, 0.2686, 0.5], ["Al", "2c", 0.5, 0, 0.5], ["Al", "4g", 0.2084, 0, 0]], "relaxed_in": "r²SCAN", "starting_structure": "a calculated one from the Alexandria database"}, "values": {"filled_shells": {"Au 5d": {"electrons_per_atom": 9.7, "centre_eV": -5.12, "lower_mark_eV": -6.9, "upper_mark_eV": -3.5}, "Zn 3d": {"electrons_per_atom": 10.0, "centre_eV": -7.75, "lower_mark_eV": -8.1, "upper_mark_eV": -6.5}, "Al 3p": {"electrons_per_atom": 2.5, "centre_eV": -4.75, "lower_mark_eV": -8.5, "upper_mark_eV": -0.8}}, "states_at_the_fermi_level_per_eV_per_atom": 0.28, "mean_states_per_eV_per_atom_in_ranges_from_the_fermi_level": {"−1.5 to 0 eV": 0.3, "−0.3 to 0 eV": 0.29, "0 to 0.3 eV": 0.28, "0 to 1.5 eV": 0.28}, "shares_at_the_fermi_level_percent": {"Al 3p": 24, "Au 5d": 17, "the rest": 58}, "states_at_the_fermi_level_per_eV_per_atom_of_its_element": {"Au 5d": 0.08, "Zn 3d": 0.006, "Al 3p": 0.3}}, "ground_state": {"method": "r²SCAN", "program": "our DFT code", "energy_above_hull_meV_per_atom": 52, "magnetic_order": "none"}, "notes_on_the_results": {"notes": ["Within 1.5 eV of the Fermi level the density of states, per eV and atom and averaged over about 0.1 eV, is highest (0.33) at −1.30 eV. Within 1.5 eV of the Fermi level it is lowest (0.26) at +0.50 eV.", "The rest of the states lies in shells that aren't named, such as most elements' outer s, or in no orbital, as between the atoms. At the Fermi level it is so large that the named shells are a poor description. Most metals' empty p shells aren't projected on, so their neighbours' counts and shares take in part of that weight."]}, "run_times": {"this_property": ["Our DFT code, r²SCAN single point with density of states (13 atoms, 288 k-points, 1,500-point k-mesh for the density of states): 35 s on 16 vCPUs (AMD EPYC)."]}}